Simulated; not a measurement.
{"formula": "CeO2", "space_group": "Fm-3m", "property": "the optical frequencies, with the atoms that move in each", "method": {"name": "lattice dynamics at Γ, starting from the crystal as relaxed in PBEsol", "program": "our DFT code", "run_in": "PBEsol", "as_run": ["Our DFT code calculated the vibrations at Γ by perturbation theory in PBEsol, for the relaxed crystal."], "in_general": "The harmonic frequencies at the zone centre of the primitive cell are calculated in the ground state's own method and magnetic order, for a metal or an insulator. They leave out the longitudinal shift, anharmonicity and the rest of the zone, so they can't show that a crystal is stable. Against 15 or more crystals' measurements, r²SCAN's and HSE06's highest frequency was typically 2 or 3% off, more if soft. Our DFT code gives the force constants, or VASP the forces on displaced atoms, from which our own scripts take them. The scripts impose the crystal's symmetry and the acoustic sum rule, and find the modes."}, "notes": ["Our DFT code calculated the vibrations at Γ by perturbation theory in PBEsol, for the relaxed crystal."], "structure": {"cell": {"a": 5.398}, "sites": [["Ce", "4a", 0, 0, 0], ["O", "8c", 0.25, 0.25, 0.25]], "relaxed_in": "PBEsol", "starting_structure": "a measured one from the Crystallography Open Database"}, "values": {"lowest_optical_vibration_at_Γ_in_cm⁻¹": 276, "highest_vibration_at_Γ_without_the_longitudinal_shift_in_cm⁻¹": 434}, "notes_on_the_results": {"notes": ["Optical vibrations at Γ in cm⁻¹, each with the element that has the largest share of its kinetic energy: 276 (×3, 81% O), 434 (×3, 100% O). In a polar crystal these are the transverse frequencies.", "Each element's frequency in cm⁻¹, if one of its atoms moved in every primitive cell, all in step, with the other atoms held, as a root mean square over sites and directions: Ce 119 and O 354. That leaves out the forces between an atom and its own copies, the nearest 3.8 Å away, so an atom that moved alone could be far faster. The root mean square of all the frequencies at Γ, with the three acoustic ones as zero, is 297 cm⁻¹."]}, "run_times": {"this_calculation": ["Our DFT code, PBEsol DFPT Γ-point phonons with their ground state (3 atoms, 7×7×7 k-mesh): 5 s on 4 vCPUs (Intel Xeon)."]}}